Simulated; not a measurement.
{"formula": "MgPdAl", "space_group": "Pbcm", "property": "electric field gradients and quadrupole couplings", "method": {"name": "r²SCAN", "program": "our DFT code", "known_error": "In our tests on 74 crystals, 83 quadrupole couplings of various elements lay typically 10% from the measured ones, and within 25% four times in five, though small ones can be far off."}, "notes": ["The gradients are for atoms at rest. Vzz is the tensor's principal value of largest size. A coupling is the size of eQVzz/h, for the isotope's tabulated quadrupole moment Q (Stone, IAEA, INDC(NDS)-0833, 2021).", "The gradient at Pd is what is left of large parts that cancel. In our repeats of gradients over 0.3 × 10²¹ V/m² that passed our other checks, our DFT code's and VASP's sizes differed by over a quarter at 3 of 36 sites of Pd and 12 of 55 of Pt."], "caution": "Some of these results are doubtful; see the notes after them.", "values": {"sites": {"Mg": {"Vzz_1e21_V_per_m2": -1.06, "asymmetry": 0.68, "isotope": "25Mg", "quadrupole_coupling_size_MHz": 5.09, "highest_NQR_line_MHz": 1.42}, "Pd": {"Vzz_1e21_V_per_m2": 3.53, "asymmetry": 0.35, "isotope": "105Pd", "quadrupole_coupling_size_MHz": 56.3, "highest_NQR_line_MHz": 16.5}, "Al": {"Vzz_1e21_V_per_m2": 2.46, "asymmetry": 0.65, "Vzz_axis": "along a", "isotope": "27Al", "quadrupole_coupling_size_MHz": 8.72, "highest_NQR_line_MHz": 2.44}}}, "structure": {"cell": {"a": 5.184, "b": 7.497, "c": 5.28}, "sites": [["Mg", "4d", 0.1447, 0.1015, 0.25], ["Pd", "4d", 0.3524, 0.463, 0.25], ["Al", "4c", 0.643, 0.25, 0]], "relaxed_in": "r²SCAN", "starting_structure": "a guess, made by putting other elements into another crystal's structure, and relaxing or resizing it with learned potentials"}, "ground_state": {"method": "r²SCAN", "program": "our DFT code", "energy_above_hull_meV_per_atom": 40, "magnetic_order": "none"}, "notes_on_the_results": {"notes": ["By Löwdin's projections, Al's p orbital along the axis of Vzz holds 0.94 electrons, and the two across it 0.91 each on average. These counts move charge from anions to cations, so they compare only between sites with like neighbours, and to about 0.03 electron. In our tests an imbalance of under 0.2 electron followed the gradient poorly.", "At Mg and Pd, a coarser mesh of k-points may change the gradient by up to a quarter, or by 0.04 × 10²¹ V/m² where it is small.", "The remaining notes are on the crystal's structure and ground state.", "Another structure of this formula, one from Alexandria in space group Imma, lies 21 meV per atom below the crystal."]}, "run_times": {"this_property": ["Our DFT code, r²SCAN single point with electric field gradients (12 atoms, 864 k-points): 11 s on 16 vCPUs (AMD EPYC).", "Our DFT code, r²SCAN single point with electric field gradients (12 atoms, 420 k-points): 29 s on 4 vCPUs (Intel Xeon).", "Our DFT code, r²SCAN single point (12 atoms, 420 k-points): 53 s on 4 vCPUs (Intel Xeon).", "Together these used 8.4 vCPU-minutes."]}}